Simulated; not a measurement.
{"material": "Ir(001) on ThO₂(110) (fluorite structure)", "family": "metal films on oxides and halides", "design": {"metal": "Ir(001)", "substrate": "ThO2(110)"}, "interface": "Ir(001) on ThO₂(110) (fluorite structure)", "metal_structure": "fcc", "model": "A clean film on a clean face, at 0 K. It is strained to a common cell with at least six of its atoms to a layer, and never to a smaller one or a multiple of that, even where the two lattices match, so it usually meets the face at many different sites. The work of adhesion is the work to part them, or twice the metal's surface energy if that is less. The contact angle follows from it by the Young–Dupré equation.", "method": "r²SCAN+rVV10 with PAW at 450 eV, in the DFT code. The learned potential PET-MAD searched for the face's reconstruction and the film's placing, and DFT relaxed the lowest that it found, with the ceramic's lower half held and the film's outer layers rigid. There is no dipole correction. Each material's crystal and surface energy, and an insulator's band edges, were calculated once beforehand, and aren't among this design's timed runs.", "check_against_measurements": {"summary": "The work of adhesion was compared with published wetting, mostly read at second hand (Harding 1970, Ogino 1973, Li 1992, Gladkikh 2015, and others). Nearly all is of liquid drops, whose works were divided by 0.78, the median ratio of the liquids' measured tensions to the calculated surface energies. On 46 pairs, changes were 0.73 J/m² off, against 0.84 for predicting none, but changes of substrate alone were no better than predicting none, and Fe, Co and Ni on silica came out about 1 J/m² too low. So the least change is supported only for a change of metal. A single contact angle, fitted to all pairs, does better, at 0.60. Pairs that reacted in the laboratory were left out, though some are allowed here, such as Ti on MgO. The angle was not scored, and the height and the barrier are unchecked. Three pairs that were found later, on Y₂O₃ and BaTiO₃, were missed by 0.4 to 0.6 J/m², and leave those figures nearly as they are. Only 16 of the listed crystals were compared, so the rest are unchecked, as are films of Sb, Bi and compounds.", "properties": {"work of adhesion": {"bar": "missed, with an error in a change of 0.73 J/m² where at most 0.45 was allowed, and 73% of signs right where 80% were needed", "least_change_taken_as_resolved": "0.8 J/m²"}}, "failed": {"a work of adhesion's change between two substrates": "an error in a change of 0.68 J/m², against a bar of 0.45 and 0.60 for predicting no change"}}, "caution": "Some of these results are doubtful; see the notes after them.", "work_of_adhesion_J_per_m2": 1.66, "work_to_part_J_per_m2": 1.66, "work_to_part_before_sides_relax_J_per_m2": 2.16, "work_to_part_by_PET_MAD_J_per_m2": 0.93, "given_back_as_sides_relax_J_per_m2": {"film": 0.17, "ceramic": 0.33}, "contact_angle_degrees": 122, "metal_surface_energy_J_per_m2": 3.55, "ceramic_surface_energy_mean_of_both_faces_J_per_m2": 1.63, "first_layer_above_highest_ceramic_atom_angstrom": 2.26, "first_layer_to_nearest_ceramic_atom": {"Ir–O": {"least_angstrom": 2.09, "mean_angstrom": 2.72, "film_atoms": 6, "film_atoms_near_the_least": 2, "near_means_within_angstrom": 0.35}, "Ir–Th": {"least_angstrom": 3.06, "mean_angstrom": 3.19, "film_atoms": 6, "film_atoms_near_the_least": 4, "near_means_within_angstrom": 0.35}}, "in_the_top_angstrom_of_a_cell_of_the_bare_face": "2 O and 1 Th", "area_angstrom2": 44.1, "film_principal_strains": [0.0303, -0.0286], "angle_as_laid_between_film_shortest_in_plane_bond_and_face_shortest_repeat_degrees": 0.0, "k_mesh": [5, 3, 1], "electron_barrier_with_HSE06_edges_eV": 3.41, "ceramic_HSE06_gap_on_its_mesh_eV": 6.26, "barrier_range_over_the_middle_atoms_eV": 0.21, "barrier_definition": "The bulk's HSE06 conduction edge, lined up on the electrostatic potential at the slab's middle atoms, less the slab's r²SCAN+rVV10 Fermi level. The range is the span of those atoms' line-ups. That span is between single sites of a thin, relaxed slab, and isn't the mean's error. In 173 test designs the innermost atoms alone moved the mean by at most about 0.25 eV.", "bulk_HSE06_and_r2SCAN_edges_seconds_on_16_CPUs": 8, "structure_relaxed_by_PET_MAD": {"cell_angstrom": [[0.0, 5.587, 0.0], [-7.901, 0.0, 0.0], [0.0, 0.0, 27.092]], "elements": ["O", "O", "Th", "Th", "O", "O", "O", "O", "Th", "Th", "O", "O", "O", "O", "Th", "Th", "O", "O", "O", "O", "Th", "Th", "O", "O", "O", "O", "Th", "Th", "O", "O", "Ir", "Ir", "Ir", "Ir", "Ir", "Ir", "Ir", "Ir", "Ir", "Ir", "Ir", "Ir", "Ir", "Ir", "Ir", "Ir", "Ir", "Ir", "Ir", "Ir", "Ir", "Ir", "Ir", "Ir"], "positions_angstrom": [[-1.975, 4.272, 5.5], [-5.926, 4.272, 5.5], [-3.95, 0.001, 5.588], [-7.9, 0.001, 5.588], [-1.975, 1.316, 5.5], [-5.926, 1.316, 5.5], [-3.95, 1.381, 7.403], [-7.901, 1.381, 7.403], [-1.975, 2.794, 7.338], [-5.925, 2.794, 7.338], [-3.95, 4.206, 7.403], [-7.901, 4.206, 7.403], [-1.975, 4.19, 9.384], [-5.926, 4.19, 9.384], [-3.95, 0.0, 9.384], [0.0, 0.0, 9.384], [-1.975, 1.397, 9.384], [-5.926, 1.397, 9.384], [-4.035, 1.392, 11.36], [-7.818, 1.391, 11.364], [-1.974, 2.796, 11.387], [-5.924, 2.796, 11.453], [-4.033, 4.197, 11.359], [-7.817, 4.198, 11.36], [-1.975, 4.272, 13.097], [-5.926, 4.227, 13.558], [-3.882, 0.005, 13.292], [-7.964, 0.003, 13.29], [-1.976, 1.321, 13.102], [-5.922, 1.367, 13.559], [-5.919, 4.128, 15.641], [-3.245, 4.208, 15.97], [-8.587, 4.207, 15.972], [-5.915, 7.058, 15.641], [-3.245, 6.99, 15.971], [-8.586, 6.99, 15.971], [-7.2, 5.6, 17.706], [-4.638, 5.6, 17.703], [-1.967, 5.601, 17.828], [-7.197, 2.806, 17.711], [-4.638, 2.806, 17.709], [-1.967, 2.808, 17.829], [-5.918, 4.205, 19.674], [-3.284, 4.205, 19.674], [-8.552, 4.205, 19.674], [-5.918, 6.998, 19.674], [-3.284, 6.998, 19.674], [-8.552, 6.998, 19.674], [-7.235, 5.601, 21.592], [-4.601, 5.601, 21.592], [-1.967, 5.601, 21.592], [-7.235, 2.808, 21.592], [-4.601, 2.808, 21.592], [-1.967, 2.808, 21.592]]}, "structure_relaxed_by_DFT": {"cell_angstrom": [[0.0, 5.587, 0.0], [-7.901, 0.0, 0.0], [0.0, 0.0, 27.092]], "elements": ["O", "O", "Th", "Th", "O", "O", "O", "O", "Th", "Th", "O", "O", "O", "O", "Th", "Th", "O", "O", "O", "O", "Th", "Th", "O", "O", "O", "O", "Th", "Th", "O", "O", "Ir", "Ir", "Ir", "Ir", "Ir", "Ir", "Ir", "Ir", "Ir", "Ir", "Ir", "Ir", "Ir", "Ir", "Ir", "Ir", "Ir", "Ir", "Ir", "Ir", "Ir", "Ir", "Ir", "Ir"], "positions_angstrom": [[-1.975, 4.272, 5.5], [-5.926, 4.272, 5.5], [-3.95, 0.001, 5.588], [-7.9, 0.001, 5.588], [-1.975, 1.316, 5.5], [-5.926, 1.316, 5.5], [-3.95, 1.381, 7.403], [-7.901, 1.381, 7.403], [-1.975, 2.794, 7.338], [-5.925, 2.794, 7.338], [-3.95, 4.206, 7.403], [-7.901, 4.206, 7.403], [-1.975, 4.19, 9.384], [-5.926, 4.19, 9.384], [-3.95, 0.0, 9.384], [0.0, 0.0, 9.384], [-1.975, 1.397, 9.384], [-5.926, 1.397, 9.384], [-4.019, 1.398, 11.357], [-7.833, 1.398, 11.357], [-1.975, 2.794, 11.382], [-5.926, 2.793, 11.387], [-4.02, 4.188, 11.357], [-7.831, 4.188, 11.357], [-1.976, 4.269, 13.139], [-5.925, 4.216, 13.537], [-3.893, 0.0, 13.238], [-7.959, 0.0, 13.239], [-1.976, 1.324, 13.146], [-5.925, 1.374, 13.537], [-5.922, 4.158, 15.628], [-3.259, 4.184, 15.883], [-8.581, 4.184, 15.885], [-5.921, 7.014, 15.631], [-3.259, 7.002, 15.881], [-8.581, 7.002, 15.883], [-7.202, 5.594, 17.606], [-4.638, 5.594, 17.606], [-1.97, 5.594, 17.69], [-7.204, 2.8, 17.624], [-4.636, 2.8, 17.623], [-1.97, 2.8, 17.74], [-5.92, 4.196, 19.582], [-3.286, 4.196, 19.582], [-8.554, 4.196, 19.582], [-5.92, 6.99, 19.582], [-3.286, 6.99, 19.582], [-8.554, 6.99, 19.582], [-7.237, 5.593, 21.499], [-4.603, 5.593, 21.499], [-1.969, 5.593, 21.499], [-7.237, 2.8, 21.499], [-4.603, 2.8, 21.499], [-1.969, 2.8, 21.499]]}, "notes_on_the_results": {"warnings": ["The ceramic's top, from which the height is taken, is at its highest O, and 0.27 Å above the bare face's. Of the atoms in its outer 1 Å, 2 of 4 O have risen by 0.27 Å and 2 of 4 O have sunk by 0.12 to 0.13 Å. The rest have kept their heights within 0.1 Å."]}, "run_times": ["search of a film's placings with PET-MAD (54 atoms): 36 s on 16 vCPUs (AMD EPYC).", "r²SCAN+rVV10 relaxation of a slab, 5 runs (24 to 54 atoms): 19 to 186 s each on 16 vCPUs (AMD EPYC).", "r²SCAN+rVV10 levels of a slab (54 atoms): 28 s on 16 vCPUs (AMD EPYC)."]}